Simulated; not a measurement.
{"material": "an amorphous solid of 100.0% C by atoms, at 2.3 g/cm³", "nominal_atomic_percent": {"C": 100.0}, "how_its_cells_were_made": "Learned potentials (NEPs) cooled 6 melts of about 100 atoms (starting temperature 5000 to 6500 K) at 170 to 230 K/ps, at the stated density. Of several coolings of each, the amorphous one of lowest energy was annealed by the learned potential PET-MAD. The amorphous ones were 4 from NEP89. VASP, in r²SCAN+rVV10 without spin, then relaxed each glass's atoms at 0 K. Springs hindered gas molecules from forming while it was hot. The density is an input. So fast a quench leaves far more dangling bonds than a real film has, and the composition may really crystallise or unmix.", "cell": "Number 2 of 4. One cell's values scatter about the glass's.", "atoms_in_the_cell": {"C": 100}, "structure": {"method": "A learned potential's quench, last relaxed in r²SCAN+rVV10 by our DFT code.", "cubic_cell_side_angstrom": 9.536, "positions_angstrom": {"C": [[6.86, 0.03, 1.72], [6.6, 6.87, 4.53], [0.41, 2.77, 1.39], [5.92, 8.04, 9.19], [0.03, 4.87, 5.58], [6.47, 0.66, 7.98], [2.67, 7.89, 3.56], [9.27, 8.48, 6.0], [2.61, 6.36, 5.45], [3.06, 3.58, 4.5], [5.86, 3.4, 2.38], [5.88, 1.04, 1.12], [5.06, 0.07, 6.12], [2.77, 3.91, 5.89], [3.09, 2.65, 6.47], [7.13, 7.78, 3.54], [5.15, 2.46, 4.57], [7.84, 4.97, 9.28], [5.54, 9.07, 8.27], [1.21, 8.44, 3.33], [9.45, 3.65, 6.29], [7.57, 2.56, 9.5], [4.26, 8.58, 1.46], [5.15, 2.61, 8.75], [8.57, 4.92, 8.1], [0.86, 1.4, 3.4], [5.14, 7.71, 0.76], [4.12, 6.48, 2.37], [8.99, 2.22, 0.43], [7.31, 3.87, 0.44], [3.48, 1.0, 0.28], [0.89, 6.0, 3.45], [0.41, 4.88, 4.26], [2.14, 8.28, 9.34], [0.2, 7.3, 3.83], [0.25, 2.48, 5.54], [5.98, 1.11, 6.54], [3.63, 5.47, 7.5], [0.96, 0.42, 1.03], [5.4, 0.09, 3.69], [2.39, 6.36, 3.94], [5.18, 3.72, 3.64], [5.42, 1.44, 3.5], [5.82, 2.02, 2.28], [8.99, 3.66, 7.61], [1.85, 1.08, 8.15], [0.66, 1.0, 7.54], [0.55, 4.03, 2.12], [3.47, 8.37, 4.77], [1.34, 6.16, 0.89], [6.24, 5.66, 1.18], [4.61, 9.19, 4.85], [4.42, 0.43, 1.04], [2.95, 1.95, 7.76], [0.84, 5.42, 2.02], [0.83, 8.58, 1.79], [8.47, 7.72, 3.07], [0.93, 1.59, 1.99], [8.93, 0.98, 8.27], [3.11, 7.62, 5.9], [5.49, 3.63, 7.87], [6.05, 2.35, 5.86], [0.4, 3.74, 3.51], [3.83, 2.05, 8.85], [3.73, 2.5, 5.14], [9.25, 6.13, 6.11], [5.2, 6.47, 1.45], [9.46, 7.28, 5.34], [6.44, 4.27, 1.43], [2.89, 5.28, 6.27], [6.3, 1.69, 9.27], [3.95, 4.37, 3.71], [2.78, 6.06, 8.54], [8.31, 8.52, 7.09], [8.89, 8.47, 1.98], [3.58, 7.8, 2.39], [0.41, 1.25, 6.13], [0.41, 2.51, 4.14], [3.53, 5.63, 3.25], [8.16, 9.4, 1.26], [7.87, 0.21, 7.68], [0.33, 0.1, 5.36], [7.94, 7.31, 7.76], [9.1, 0.7, 0.37], [6.41, 8.9, 2.94], [5.81, 4.97, 6.22], [8.68, 2.49, 8.48], [7.04, 7.23, 8.89], [6.19, 5.95, 5.27], [4.92, 4.94, 7.39], [0.83, 0.15, 4.04], [1.46, 7.6, 0.83], [1.95, 5.42, 9.4], [8.64, 6.14, 7.37], [3.53, 7.96, 7.21], [7.14, 6.09, 0.15], [2.12, 0.33, 9.49], [6.19, 3.57, 6.58], [2.82, 7.5, 8.39], [4.59, 8.91, 7.28]]}}, "density": {"method": "It's an input.", "g_per_cm3": 2.3}, "pressure": {"method": "The static pressure at that density, in r²SCAN+rVV10 by our DFT code.", "known_error": "It was within 1.5 GPa of VASP's in 19 films. It depends on the quench, and isn't a prediction of a deposited film's stress.", "gpa": 0.5}, "thermal_conductivity": {"method": "Calculated by the harmonic theory of Allen and Feldman, in r²SCAN+rVV10 without spin, by our plane-wave PAW DFT code. That relaxed the cell's atoms again at its volume, to 0.003 eV/Å, and found its force constants by perturbation theory, at 500 eV and the k-point (¼, ¼, ¼). They were interpolated to 4×4×4 wavevectors. The long-ranged forces of the Born charges are left out in this cell, where the filled and empty levels at that k-point, which may be a defect's, lie within 0.5 eV, and the levels there are smeared by 0.05 eV. A mode's diffusivity sums its couplings to the others by the heat flux, and we gave that sum's delta function a Gaussian's standard deviation of 2.7 meV, which is four spacings of the lower half of the modes. The modes have Bose–Einstein statistics, and the structure is frozen at every temperature. Anharmonicity, the long free paths of sound waves, any electrons' heat and a film's interfaces are left out.", "known_error": "It failed its check, and can read far too low. For 17 films of silicon nitride, silicon and carbon at room temperature, it gave a median 0.7 of the measured value, and 0.4 to 1.0 for eight in ten. It told them apart no better than one constant does. Hydrogenated silicon came out at a third of the measured value, and a bulk diamond-like carbon at under a tenth. Three carbon films read 0.8 to 1.5 at room temperature, and 0.4 to 0.9 at 100 K.", "cautions": ["Some of these results are doubtful; see the notes after them."], "at_300_k_w_per_m_k": 1.98, "along_x_y_and_z_at_300_k_w_per_m_k": [1.15, 2.47, 2.32], "by_temperature_w_per_m_k": {"100 K": 0.467, "150 K": 0.87, "200 K": 1.28, "250 K": 1.65, "300 K": 1.98, "400 K": 2.49, "500 K": 2.83, "600 K": 3.07}, "notes_on_the_results": {"cautions": ["In this cell, halving or doubling the Gaussian changes the value at 100 K by 18%."]}}, "notes_on_the_results": {"remarks": ["2 of the 6 melts ended with crystallites or stacked layers, and are left out."]}, "run_times": ["r²SCAN+rVV10 relaxation, perturbation theory and Allen–Feldman sums in our DFT code (100 atoms): 323 s on 16 vCPUs (AMD EPYC)."]}